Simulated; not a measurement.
{"formula": "Ti6Ir5Zn", "space_group": "C2/m", "property": "Bader charges", "method": {"name": "r²SCAN, with Bader's analysis of the density", "program": "our DFT code", "known_error": "In our tests on over 100 crystals, our DFT code's and VASP's mean charges of an element differed by 0.01 e in the median, and by about 0.3 e at most, in perchlorates, where our DFT code's match a calculation with all the electrons."}, "notes": ["Sites are numbered by element in the order of the structure's list, and are given only where an element's atoms differ by 0.05 e or more.", "A Bader charge is not an oxidation state: in a salt it's usually smaller, and in an alloy it also counts how the atoms share the space.", "Our own script averages the atoms' charges, and gives any maximum of the density on a bond between two like atoms of a non-metal or metalloid to those atoms.", "Electrons between the atoms, as in an electride, count as an atom's unless the density has a maximum there.", "The values leave out spin–orbit coupling."], "values": {"mean_charges_e": {"Ti": 1.5, "Ir": -1.74, "Zn": -0.29}, "charges_of_unlike_sites_e": {"Ir1": -1.81, "Ir2": -1.58, "Ir3": -1.86}, "mean_basin_volumes_Å3": {"Ti": 9.2, "Ir": 21.9, "Zn": 14.3}}, "structure": {"cell": {"a": 13.833, "b": 5.897, "c": 4.518, "beta": 103.33}, "sites": [["Ti", "4g", 0, 0.2518, 0], ["Ti", "8j", 0.1731, 0.2487, 0.6389], ["Ir", "2c", 0, 0, 0.5], ["Ir", "4i", 0.1586, 0, 0.1226], ["Ir", "4i", 0.3437, 0, 0.8937], ["Zn", "2d", 0, 0.5, 0.5]], "relaxed_in": "r²SCAN", "starting_structure": "a calculated one from the Alexandria database"}, "ground_state": {"method": "r²SCAN", "program": "our DFT code", "energy_above_hull_meV_per_atom": 3, "magnetic_order": "none"}, "run_times": {"this_property": ["Our DFT code, r²SCAN single point with Bader charges (12 atoms, 540 k-points): 25 s on 16 vCPUs (AMD EPYC)."]}}